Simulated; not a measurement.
{"formula": "CoCrF6", "space_group": "P-1", "property": "phonon spectrum", "method": {"name": "harmonic phonons by finite displacements in r²SCAN+U", "program": "The DFT code for the forces and phonopy 4.13 for the interpolation, with our own scripts for the force constants and sums", "known_error": "In our tests of r²SCAN on magnetic insulators, mostly with a U, the highest optical frequency at Γ, without any longitudinal shift, was typically 1% from the measured one and at worst 35% (17 crystals), and the entropy, which lacks the spins' part, up to 22% too low (4)."}, "notes": ["The force constants are from frozen waves at 8 distinct wavevectors, on a superlattice that is at least 9 Å across.", "The LO–TO splitting is from Born charges and ε∞ found by perturbation theory with PBEsol+U, on the crystal as relaxed in PBEsol+U, with a U of 3.32 eV on Co and 2.8 eV on Cr, so the longitudinal modes and the highest frequency are less sure than the rest.", "The optical frequencies at Γ are without the shift of the longitudinal modes.", "On a superlattice under 10 Å across the displacements may be off by 5% or more, since it has few of the long waves on which they rest.", "The sums over the modes are given whether or not the crystal survives to each temperature, and leave out anharmonicity, thermal expansion and the spins' part.", "The forces are those of its calculated ferrimagnetic order at 0 K.", "An instability between the calculated wavevectors could be missed, as could a weak one to a uniform strain.", "The Debye temperature is that of a Debye spectrum with the same mean frequency, and can lie far from the usual one, which rests on the sound waves.", "The dispersion's lines are in the reciprocal axes of the conventional cell, and run from Γ up to the wave that doubles the primitive cell. A point with * is interpolated, which is least sure for the lowest branches, and can make a real mode imaginary. At ζ = 0 the longitudinal modes have their shift for that direction. On a superlattice under 10 Å across, a low mode with * can be off by half or more, as one was in our test of HfVGe.", "Wavevectors q are in the reciprocal axes of the conventional cell.", "The remaining notes are on the crystal's structure and ground state.", "In our tests on five chlorides and bromides, the gap in r²SCAN with a U was up to 1.5 eV too narrow. We have tested no fluoride, whose gap may be several eV too narrow.", "r²SCAN+U can choose the wrong magnetic order, or give one to a crystal that really has none.", "With a U, an order of the d orbitals can distort a crystal far more than it really does."], "caution": "Some of these results are doubtful; see the notes after them.", "structure": {"cell": {"a": 4.873, "b": 4.903, "c": 5.255, "alpha": 62.89, "beta": 62.55, "gamma": 60.7}, "sites": [["Co", "1a", 0, 0, 0], ["Cr", "1h", 0.5, 0.5, 0.5], ["F", "2i", 0.1208, 0.3788, 0.7535], ["F", "2i", 0.2462, 0.8736, 0.257], ["F", "2i", 0.3872, 0.7489, 0.7462]], "relaxed_in": "r²SCAN+U (U = 2.3 eV on Co and 1 eV on Cr)", "starting_structure": "a calculated one, made by putting other elements into a structure from the Materials Project or the Crystallography Open Database and relaxing it with the learned potential PET-OMat"}, "values": {"has_imaginary_modes": false, "highest_frequency_cm-1": 628, "optical_frequencies_at_gamma_cm-1": [139, 144, 186, 192, 239, 249, 252, 260, 265, 290, 305, 320, 404, 404, 410, 417, 486, 516, 521, 529, 591], "highest_longitudinal_frequency_at_gamma_cm-1": 625, "frequencies_at_zone_boundary_cm-1": {"q = (0, 1/2, 1/2)": [86, 99, 139, 148, 174, 188, 191, 201, 210, 232, 254, 264, 277, 280, 315, 403, 424, 436, 452, 516, 521, 538, 554, 579], "q = (1/2, 0, 1/2)": [89, 94, 144, 158, 177, 184, 197, 208, 214, 229, 242, 272, 279, 285, 326, 417, 424, 466, 471, 515, 523, 534, 541, 580], "q = (1/2, 1/2, 0)": [90, 95, 146, 154, 169, 181, 201, 205, 214, 230, 255, 269, 277, 285, 324, 412, 430, 460, 463, 520, 523, 531, 547, 579], "q = (0, 1/2, 0)": [107, 121, 131, 144, 160, 182, 188, 202, 234, 235, 272, 279, 310, 316, 333, 350, 377, 384, 435, 512, 513, 518, 609, 619], "q = (1/2, 0, 0)": [108, 118, 134, 140, 166, 172, 190, 192, 240, 242, 268, 269, 297, 327, 330, 354, 382, 391, 420, 513, 514, 526, 603, 617], "q = (0, 0, 1/2)": [115, 126, 133, 133, 177, 192, 213, 217, 223, 239, 250, 250, 274, 339, 347, 357, 362, 377, 440, 513, 515, 520, 613, 628], "q = (1/2, 1/2, 1/2)": [124, 126, 137, 141, 161, 162, 185, 193, 232, 241, 262, 269, 297, 327, 340, 354, 379, 385, 437, 514, 518, 525, 606, 619]}, "dispersion_cm-1": {"(ζ, 0, 0)": {"ζ = 0": [0, 0, 0, 139, 144, 190, 197, 245, 250, 252, 260, 276, 290, 305, 320, 404, 405, 417, 422, 486, 521, 527, 591, 615], "ζ = 1/8*": [40, 43, 46, 137, 145, 191, 201, 238, 244, 251, 252, 286, 290, 306, 323, 387, 403, 416, 425, 490, 522, 525, 594, 615], "ζ = 1/4*": [77, 80, 87, 135, 149, 191, 206, 224, 228, 248, 255, 286, 291, 315, 332, 364, 397, 404, 427, 499, 521, 524, 599, 615], "ζ = 3/8*": [101, 107, 119, 137, 157, 183, 196, 205, 231, 247, 263, 277, 292, 325, 335, 352, 388, 394, 423, 507, 518, 526, 602, 616], "ζ = 1/2": [108, 118, 134, 140, 166, 172, 190, 192, 240, 242, 268, 269, 297, 327, 330, 354, 382, 391, 420, 513, 514, 526, 603, 617]}, "(0, ζ, 0)": {"ζ = 0": [0, 0, 0, 139, 144, 186, 198, 239, 250, 252, 265, 278, 290, 305, 320, 404, 407, 413, 422, 486, 516, 524, 591, 622], "ζ = 1/8*": [40, 44, 47, 137, 146, 187, 201, 236, 239, 247, 265, 286, 291, 309, 321, 387, 405, 411, 427, 491, 515, 523, 594, 622], "ζ = 1/4*": [75, 84, 86, 135, 152, 186, 208, 222, 224, 248, 265, 283, 300, 315, 328, 370, 384, 404, 434, 500, 514, 521, 601, 621], "ζ = 3/8*": [99, 111, 117, 138, 159, 181, 200, 208, 223, 245, 269, 279, 305, 316, 335, 360, 369, 393, 436, 508, 514, 519, 606, 620], "ζ = 1/2": [107, 121, 131, 144, 160, 182, 188, 202, 234, 235, 272, 279, 310, 316, 333, 350, 377, 384, 435, 512, 513, 518, 609, 619]}, "(0, 0, ζ)": {"ζ = 0": [0, 0, 0, 139, 144, 186, 193, 242, 252, 260, 261, 278, 290, 305, 320, 404, 404, 410, 420, 486, 516, 529, 591, 623], "ζ = 1/8*": [37, 42, 57, 138, 145, 187, 194, 238, 246, 258, 259, 286, 292, 304, 322, 377, 404, 416, 425, 490, 517, 528, 595, 624], "ζ = 1/4*": [72, 80, 109, 138, 146, 191, 198, 229, 240, 251, 253, 277, 296, 316, 328, 353, 389, 405, 436, 498, 517, 526, 602, 626], "ζ = 3/8*": [101, 110, 136, 140, 154, 197, 206, 217, 236, 242, 245, 264, 281, 337, 338, 346, 372, 390, 440, 507, 517, 523, 610, 627], "ζ = 1/2": [115, 126, 133, 133, 177, 192, 213, 217, 223, 239, 250, 250, 274, 339, 347, 357, 362, 377, 440, 513, 515, 520, 613, 628]}}, "density_of_states": {"bin_width_cm-1": 40, "percent_of_modes": [0, 2, 6, 11, 11, 10, 11, 8, 6, 5, 7, 3, 8, 5, 5, 4]}, "mean_frequency_cm-1": 313, "mean_frequency_by_element_cm-1": {"Co": 275, "Cr": 334, "F": 316}, "debye_temperature_of_the_mean_frequency_K": 601, "widest_gap_cm-1": 0, "zero_point_energy_meV_per_atom": 58.3, "vibrational_free_energy_meV_per_atom": {"50 K": 58, "100 K": 57, "200 K": 47, "298 K": 30, "600 K": -61, "1000 K": -239}, "vibrational_entropy_J_per_K_mol_atoms": {"50 K": 1.0, "100 K": 4.6, "200 K": 13.3, "298 K": 20.7, "600 K": 36.2, "1000 K": 48.5}, "isochoric_heat_capacity_J_per_K_mol_atoms": {"50 K": 2.6, "100 K": 8.5, "200 K": 16.5, "298 K": 20.2, "600 K": 23.6, "1000 K": 24.4}, "isochoric_specific_heat_at_298_K_J_per_g_K": 0.72, "mean_on_site_force_constant_N_per_m": {"Co": 327, "Cr": 422, "F": 138}, "rms_displacement_along_one_axis_at_298_K_Å": {"Co": 0.072, "Cr": 0.071, "F": 0.1}, "rms_displacement_along_one_axis_at_0_K_Å": {"Co": 0.038, "Cr": 0.038, "F": 0.061}, "rms_displacement_by_axis_at_298_K_Å": {"Co": {"a": 0.075, "b": 0.074, "c": 0.069}, "Cr": {"a": 0.073, "b": 0.072, "c": 0.068}, "F": {"a": 0.1, "b": 0.099, "c": 0.102}}}, "ground_state": {"method": "r²SCAN+U", "program": "dft", "energy_above_hull_meV_per_atom": 0, "magnetic_order": "ferrimagnetic"}, "notes_on_the_results": {"notes": ["The zone's boundary is listed only where a wave doubles the cell. The softest mode there has 42% of its kinetic energy on F, 31% on Co and 27% on Cr.", "The spectrum has no gap wider than 6 cm⁻¹.", "Its d or f orbitals are ordered, and how its modes split depends on which of their states the search found.", "The remaining notes are on the crystal's structure and ground state.", "The crystal's relaxation began in space group R-3 with 8 atoms in the primitive cell, and didn't keep that symmetry."]}, "run_times": {"this_property": ["r²SCAN+U single point, 124 runs (spin-polarised): from 27 s (8 atoms, 768 k-points) to 2.4 min (16 atoms, 384 k-points) on 16 vCPUs (AMD EPYC), summing to 2.5 h.", "PBEsol+U single point, 4 runs (8 atoms, spin-polarised): from 7 s (60 k-points, light settings) to 16 s (5×5×5 k-mesh) on 4 vCPUs (AMD EPYC), summing to 43 s.", "PBEsol+U single point (8 atoms, 480 k-points, spin-polarised): 14 s on 16 vCPUs (AMD EPYC).", "PBEsol+U search for the lowest filling of the orbitals, 2 runs (8 atoms, 3×3×3 k-mesh, spin-polarised, light settings): 5 to 23 s each on 4 vCPUs (AMD EPYC).", "PBEsol+U relaxation, 2 runs (8 atoms, spin-polarised): 21 s (6×6×6 k-mesh, 7 steps) and 22 s (448 k-points, 2 steps) on 16 vCPUs (AMD EPYC).", "PBEsol+U single point with band energies, 3 runs (8 atoms, 448 k-points, spin-polarised): from 12 s (bands at 59 k-points) to 21 s (bands at 656 k-points) on 16 vCPUs (AMD EPYC), summing to 48 s.", "PBEsol+U DFPT permittivity and Born charges with their ground state (8 atoms, 294 k-points, further k-points of its own for the field's response, spin-polarised): 2.6 min on 16 vCPUs (AMD EPYC).", "phonopy, phonon spectrum and thermal properties from given force constants (8 atoms): 5 s on 4 vCPUs (AMD EPYC).", "phonopy, phonon density of states from given force constants (8 atoms): 3 s on 4 vCPUs (AMD EPYC).", "phonopy, phonon dispersion from given force constants (8 atoms): 1 s on 4 vCPUs (AMD EPYC).", "Together these used 41 vCPU-hours."]}}